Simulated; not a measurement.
{"series": "Guests making the same hops into vacancies of amorphous Mo₂C, in which only the guest changes", "guest": "V", "host": "amorphous Mo₂C", "what": "One V atom on a site of Mo, hopping into a vacancy of that site's element beside it. A real glass needn't diffuse by vacancies, which can close up, above all when it's warm.", "method": "Plane-wave PAW DFT in our DFT code, in neutral cells at the host's own lattice, with a Gaussian smearing of 0.1 eV and no vibrational terms. r²SCAN relaxed the atoms to about 0.025 eV/Å, and ran climbing-image elastic bands to 0.06, at the one k-point (¼, ¼, ¼) and without the program's default test that a top has only one unstable direction. Its energies are single points with a search for lower electronic states, on a shifted 2×2×2 mesh, with a smooth cutoff centred on 510 eV, and are extrapolated to no smearing. PBEsol and RPBE have the same structures, scaled to the host's volume in that functional, with no relaxation or search of their own, so a very low barrier can come out negative. They start from r²SCAN's state, or for a foreign guest from V to Ni afresh, with a moment on it.", "search": "The learned potential PET-MAD-S 1.6 tried 24 random vacancies, each with up to three of its nearest like atoms. 24 stayed open at both ends of a hop with a barrier, and each took its easiest such hop. r²SCAN ran 12 of them for the host's own atom, and these are among those that it confirmed. So they aren't a fair sample of all its sites, and probably favour that atom over a guest. A guest starts from that atom's band. The potential also relaxed three bowed paths for it, and r²SCAN ran the lowest that went another way, if that was about as low. Other neighbours' hops, and the vacancy's way back round the guest, weren't tried.", "definitions": "The substitution energy is that of exchanging a host atom for the guest, with both elements as reservoirs. It and the binding count from any lower state to which the host relaxed once its atom was put back (host_settled_by_eV). A vacancy's formation energy is against its own element too. The binding is positive where the guest makes the vacancy cheaper to form. The barrier is the path's top over its start. The activation over the host's own atom is the guest's barrier, less that atom's on the same hop and less the binding. An element's reference is its crystal, relaxed in each functional: body-centred cubic V; body-centred cubic Mo. A rate is (kT/h) exp(−barrier/kT), with that prefactor assumed, for a guest that is already at the start. It ignores the hop back, and so is no rate of diffusion. Neighbours lie within 0.45 Å of the sum of the two covalent radii. Charges and volumes are Bader's, and are null where the program warned of unstable basins at or beside the guest, and for Be, whose charges proved erratic. Moments are Hirshfeld's, and in a host that is otherwise no magnet a small one on the cell alone may be an artefact. atoms_near lists those within 3.6 Å of the guest, by their x, y and z from it in Å. band is at the one k-point, and gives each image's distance of the guest from its start in Å, and its energy in eV. Of the other bands, an unfinished one was usually stopped as too high, so its top is no saddle, and one to no well ends under 0.05 eV below its top. band's_warnings are the program's own codes. estimated_change_at_a_relaxed_volume_eV comes from the pressures and the bulk modulus, and isn't included in any value.", "lab_check": "This sort of host hasn't been checked. In metallic glasses, changes between guests in the main method's mean activation over the host's own atom missed those in measured activation energies of diffusion by 105% of their size.", "known_errors": "Sites differ, and one guest's barriers in one host scatter by a median 60% of their mean. A missed path leaves a barrier too high. Twice as many bowed paths from another seed moved 48 barriers by a mean of 0.000 eV (0.0% of their mean size). Going from the one k-point to the mesh moved 1309 barriers of voids and vacancies by a mean of 0.05 eV (5% of their mean size), and a 3×3×3 mesh then moved 16 voids' barriers by a mean of 0.02 eV (1% of their mean size). VASP's r²SCAN, on the same structures, differed from 23 barriers by a mean of 0.005 eV (0.5% of their mean size). The test of a top's order left 13 voids' barriers unchanged, 12 of them in metallic glasses. Three more, in trial cells of nitrides, gave no comparison, as the repeat found a lower start. No larger cell was tried.", "the_host": {"cells": "3 periodic cells with no surface, chosen from four or five for a low energy and no strong Bragg peak, though so small a cell can be partly ordered or demixed. Learned potentials quenched them from the melt (NEP89, under 1 GPa, at about 40 and 200 K/ps). The learned PET-MAD-S 1.6 annealed each briefly and kept whichever of 470 or more local disturbances, swaps of unlike atoms among them, lowered it, and r²SCAN relaxed it to about zero stress. Such a glass can still settle further, and a deposited film can be more porous, less pure or crystalline.", "atoms_in_a_cell": {"C": 36, "Mo": 72}, "in_r²SCAN_without_spin": {"density_g_cm3": 9.02, "one_cell's_rough_bulk_modulus_GPa": 280, "states_at_the_Fermi_level_per_eV_and_atom": 0.53, "mean_Bader_charges_e": {"C": -1.48, "Mo": 0.74}}}, "over_the_hops": {"on_Mo_sites": {"substitution_energy_eV": {"count": 4, "mean": {"r²SCAN": -0.74, "PBEsol": -0.62, "RPBE": -0.63}, "r²SCAN's_range": [-0.82, -0.57], "r²SCAN's_standard_error": 0.06, "methods'_agreement_beyond_0.05_eV": {"on_each_member's_sign": {"agree": 4, "disagree": 0}, "on_each_pair's_order": {"agree": 4, "disagree": 0, "too_close_to_tell": 2}}}, "binding_to_the_vacancy_eV": {"count": 4, "mean": {"r²SCAN": -0.13, "PBEsol": -0.13, "RPBE": -0.11}, "r²SCAN's_range": [-0.18, -0.05], "r²SCAN's_standard_error": 0.03, "methods'_agreement_beyond_0.05_eV": {"on_each_member's_sign": {"agree": 3, "disagree": 0, "too_close_to_tell": 1}, "on_each_pair's_order": {"agree": 3, "disagree": 0, "too_close_to_tell": 3}}}, "barrier_eV": {"count": 4, "mean": {"r²SCAN": 0.69, "PBEsol": 0.69, "RPBE": 0.68}, "r²SCAN's_range": [0.2, 1.17], "r²SCAN's_standard_error": 0.2, "methods'_agreement_beyond_0.05_eV": {"on_each_member's_sign": {"agree": 4, "disagree": 0}, "on_each_pair's_order": {"agree": 6, "disagree": 0}}}, "activation_over_the_host's_own_atom_eV": {"count": 4, "mean": {"r²SCAN": -0.05, "PBEsol": 0.02, "RPBE": -0.03}, "r²SCAN's_range": [-0.22, 0.03], "r²SCAN's_standard_error": 0.06, "methods'_agreement_beyond_0.05_eV": {"on_each_member's_sign": {"agree": 1, "disagree": 0, "too_close_to_tell": 3}, "on_each_pair's_order": {"agree": 2, "disagree": 0, "too_close_to_tell": 4}}}}}, "hops": [{"hop": 1, "cell": 1, "between_sites_of": "Mo", "barrier_eV": {"r²SCAN": 0.2, "PBEsol": 0.13, "RPBE": 0.22}, "end_over_start_eV": {"r²SCAN": -0.26, "PBEsol": -0.51, "RPBE": -0.26}, "substitution_energy_eV": {"r²SCAN": -0.57, "PBEsol": -0.46, "RPBE": -0.48}, "binding_to_the_vacancy_eV": {"r²SCAN": -0.14, "PBEsol": -0.18, "RPBE": -0.13}, "activation_over_the_host's_own_atom_eV": {"r²SCAN": 0.03, "PBEsol": 0.06, "RPBE": 0.01}, "barrier_of_the_host's_own_atom_eV": {"r²SCAN": 0.32, "PBEsol": 0.25, "RPBE": 0.34}, "vacancy's_formation_energy_with_no_guest_eV": {"r²SCAN": 1.56, "PBEsol": 1.97, "RPBE": 1.5}, "log10_of_the_hop's_rate_per_s": {"100 °C": {"r²SCAN": 10.2, "PBEsol": 11.2, "RPBE": 9.9, "spread": 1.3}, "400 °C": {"r²SCAN": 11.6, "PBEsol": 12.2, "RPBE": 11.5, "spread": 0.7}}, "in_r²SCAN": {"with_no_vacancy": {"distance_from_the_site_Å": 0.1, "neighbours": {"C": {"count": 2, "shortest_Å": 2.19, "mean_Å": 2.21}, "Mo": {"count": 10, "shortest_Å": 2.54, "mean_Å": 2.84}}, "charge_e": 0.88, "volume_Å³": 10.5, "moment_μB": 0.0}, "at_the_start": {"neighbours": {"C": {"count": 2, "shortest_Å": 2.0, "mean_Å": 2.03}, "Mo": {"count": 9, "shortest_Å": 2.66, "mean_Å": 2.87}}, "charge_e": 1.03, "volume_Å³": 10.9, "moment_μB": 0.0, "atoms_near": "C 0.78 0.91 1.60; C -1.92 -0.72 -0.29; Mo 2.06 -1.69 -0.12; Mo 0.00 1.72 -2.08; Mo 0.51 -1.23 2.38; Mo 1.90 2.05 -0.06; Mo -0.71 -2.70 0.22; Mo -1.58 -0.55 -2.26; Mo 1.80 -0.32 -2.34; Mo -2.44 -0.74 1.65; C -1.54 2.74 -1.01; Mo 2.73 0.25 1.88"}, "at_the_top": {"neighbours": {"C": {"count": 2, "shortest_Å": 2.0, "mean_Å": 2.15}, "Mo": {"count": 8, "shortest_Å": 2.63, "mean_Å": 2.91}}, "charge_e": 1.04, "volume_Å³": 11.9, "moment_μB": 0.8, "cell's_moment_μB": 0.7, "moment's_size_in_each_method_μB": {"r²SCAN": 0.8, "PBEsol": 0.0, "RPBE": 0.0}, "atoms_near": "C 1.18 0.59 1.50; C -1.72 -1.45 -0.42; Mo 0.34 1.40 -2.20; C -1.16 2.34 -0.98; Mo -1.21 -0.89 -2.36; Mo -2.11 -0.99 1.61; Mo 0.83 -1.51 2.27; Mo 2.27 1.74 -0.16; Mo -0.34 -2.98 0.09; Mo 2.34 -1.93 -0.20; Mo 2.13 -0.59 -2.40"}, "moving_most_across_the_top": "the guest", "at_the_end": {"neighbours": {"C": {"count": 3, "shortest_Å": 2.01, "mean_Å": 2.11}, "Mo": {"count": 11, "shortest_Å": 2.71, "mean_Å": 3.06}}, "charge_e": 1.19, "volume_Å³": 11.1, "moment_μB": 0.0}, "jump_Å": 2.06, "neighbours_left_behind": 7, "other_atoms_that_moved_over_1_Å": [], "band": [[0.0, 0.0], [0.1, 0.04], [0.5, 0.16], [1.0, 0.01], [1.4, 0.11], [1.9, -0.24], [2.1, -0.35]], "moved_with_spin": true, "rise_in_the_cell's_pressure_from_start_to_top_GPa": -0.52, "estimated_change_at_a_relaxed_volume_eV": {"barrier": -0.02}}}, {"hop": 2, "cell": 1, "between_sites_of": "Mo", "barrier_eV": {"r²SCAN": 1.17, "PBEsol": 1.36, "RPBE": 1.24}, "end_over_start_eV": {"r²SCAN": -0.08, "PBEsol": -0.13, "RPBE": -0.07}, "substitution_energy_eV": {"r²SCAN": -0.77, "PBEsol": -0.64, "RPBE": -0.65}, "binding_to_the_vacancy_eV": {"r²SCAN": -0.18, "PBEsol": -0.15, "RPBE": -0.16}, "activation_over_the_host's_own_atom_eV": {"r²SCAN": -0.22, "PBEsol": -0.05, "RPBE": -0.16}, "barrier_of_the_host's_own_atom_eV": {"r²SCAN": 1.57, "PBEsol": 1.57, "RPBE": 1.57}, "vacancy's_formation_energy_with_no_guest_eV": {"r²SCAN": 2.3, "PBEsol": 2.8, "RPBE": 2.22}, "log10_of_the_hop's_rate_per_s": {"100 °C": {"r²SCAN": -2.9, "PBEsol": -5.5, "RPBE": -3.9, "spread": 2.6}, "400 °C": {"r²SCAN": 4.4, "PBEsol": 2.9, "RPBE": 3.8, "spread": 1.5}}, "in_r²SCAN": {"with_no_vacancy": {"distance_from_the_site_Å": 0.0, "neighbours": {"C": {"count": 4, "shortest_Å": 2.05, "mean_Å": 2.15}, "Mo": {"count": 12, "shortest_Å": 2.69, "mean_Å": 2.98}}, "charge_e": 1.18, "volume_Å³": 9.3, "moment_μB": 0.0}, "at_the_start": {"neighbours": {"C": {"count": 4, "shortest_Å": 2.03, "mean_Å": 2.11}, "Mo": {"count": 11, "shortest_Å": 2.77, "mean_Å": 3.0}}, "charge_e": 1.27, "volume_Å³": 9.3, "moment_μB": 0.0, "atoms_near": "C -1.02 -0.19 1.75; C 1.73 -0.41 1.00; C -0.78 1.79 -0.65; C -0.11 -0.65 -2.21; Mo -2.01 -0.08 -1.90; Mo 1.27 2.47 0.21; Mo -0.68 -2.47 -1.16; Mo -1.27 2.10 1.39; Mo -2.85 -0.19 0.62; Mo 0.69 0.98 2.74; Mo 2.93 0.35 -0.58; Mo 1.85 -2.39 -0.12; Mo 0.69 -1.71 2.40; C 0.04 -3.22 0.86; Mo 1.71 -1.34 -2.66; Mo -1.81 -2.42 1.68"}, "at_the_top": {"neighbours": {"C": {"count": 3, "shortest_Å": 1.99, "mean_Å": 2.26}, "Mo": {"count": 9, "shortest_Å": 2.77, "mean_Å": 3.08}}, "charge_e": 1.25, "volume_Å³": 11.6, "moment_μB": 1.3, "cell's_moment_μB": 1.2, "moment's_size_in_each_method_μB": {"r²SCAN": 1.3, "PBEsol": 0.7, "RPBE": 1.0}, "atoms_near": "C -1.70 0.97 0.30; C -0.65 -1.55 -1.34; C 2.12 1.57 -0.26; Mo -2.53 -0.77 -0.83; Mo 2.76 -0.24 0.59; C 1.57 -0.96 2.16; Mo 1.51 -1.89 -1.53; Mo 1.29 2.04 1.54; Mo -1.22 1.33 2.34; Mo -0.94 -2.98 0.22; C -1.14 -0.81 3.04; C -0.57 1.27 -3.10; Mo -0.77 -0.78 -3.25; Mo -2.85 -0.68 1.78; Mo 1.68 -2.85 1.03; Mo -2.29 1.76 -2.05; Mo -1.12 3.38 0.13"}, "moving_most_across_the_top": "the guest", "at_the_end": {"neighbours": {"C": {"count": 4, "shortest_Å": 2.02, "mean_Å": 2.1}, "Mo": {"count": 12, "shortest_Å": 2.85, "mean_Å": 3.08}}, "charge_e": 1.38, "volume_Å³": 9.6, "moment_μB": 0.0}, "jump_Å": 2.66, "neighbours_left_behind": 8, "other_atoms_that_moved_over_1_Å": [], "band": [[0.0, 0.0], [0.1, 0.08], [0.2, 0.06], [0.7, 0.79], [1.3, 1.24], [2.0, 0.65], [2.5, 0.04], [2.7, -0.1]], "moved_with_spin": true, "rise_in_the_cell's_pressure_from_start_to_top_GPa": 0.35, "estimated_change_at_a_relaxed_volume_eV": {"barrier": 0.01}}}, {"hop": 3, "cell": 2, "between_sites_of": "Mo", "barrier_eV": {"r²SCAN": 0.8, "PBEsol": 0.74, "RPBE": 0.8}, "end_over_start_eV": {"r²SCAN": -1.2, "PBEsol": -1.32, "RPBE": -1.15}, "substitution_energy_eV": {"r²SCAN": -0.78, "PBEsol": -0.68, "RPBE": -0.69}, "binding_to_the_vacancy_eV": {"r²SCAN": -0.05, "PBEsol": -0.05, "RPBE": -0.03}, "activation_over_the_host's_own_atom_eV": {"r²SCAN": 0.0, "PBEsol": 0.1, "RPBE": 0.04}, "barrier_of_the_host's_own_atom_eV": {"r²SCAN": 0.85, "PBEsol": 0.68, "RPBE": 0.78}, "vacancy's_formation_energy_with_no_guest_eV": {"r²SCAN": 2.46, "PBEsol": 2.88, "RPBE": 2.36}, "log10_of_the_hop's_rate_per_s": {"100 °C": {"r²SCAN": 2.1, "PBEsol": 2.9, "RPBE": 2.1, "spread": 0.8}, "400 °C": {"r²SCAN": 7.2, "PBEsol": 7.6, "RPBE": 7.2, "spread": 0.4}}, "in_r²SCAN": {"with_no_vacancy": {"distance_from_the_site_Å": 0.0, "neighbours": {"C": {"count": 2, "shortest_Å": 2.08, "mean_Å": 2.15}, "Mo": {"count": 10, "shortest_Å": 2.48, "mean_Å": 2.81}}, "charge_e": 0.91, "volume_Å³": 10.3, "moment_μB": 0.0}, "at_the_start": {"neighbours": {"C": {"count": 2, "shortest_Å": 2.1, "mean_Å": 2.15}, "Mo": {"count": 9, "shortest_Å": 2.46, "mean_Å": 2.82}}, "charge_e": 0.93, "volume_Å³": 11.6, "moment_μB": 0.0, "atoms_near": "C 2.10 0.11 0.02; C -0.47 -0.10 2.14; Mo -2.39 -0.28 0.50; Mo 1.57 -0.80 2.01; Mo -0.05 2.26 -1.46; Mo 1.60 1.93 1.24; Mo 1.89 -2.07 -0.33; Mo -0.99 2.02 1.88; Mo 1.86 -0.26 -2.26; Mo -1.07 -2.20 1.70; Mo -1.91 0.20 -2.42; C 0.08 0.86 -2.99; C 0.12 3.25 0.53; C -3.02 -1.11 -1.25"}, "at_the_top": {"neighbours": {"C": {"count": 2, "shortest_Å": 2.32, "mean_Å": 2.47}, "Mo": {"count": 9, "shortest_Å": 2.5, "mean_Å": 2.96}}, "charge_e": 0.95, "volume_Å³": 12.6, "moment_μB": 1.4, "cell's_moment_μB": 0.9, "moment's_size_in_each_method_μB": {"r²SCAN": 1.4, "PBEsol": 0.0, "RPBE": 0.6}, "atoms_near": "C 1.98 0.95 0.74; Mo 2.07 -1.29 0.54; Mo 1.98 0.63 -1.58; C 0.09 1.63 -2.05; Mo -2.31 0.62 1.33; Mo -2.00 1.18 -1.65; C -2.91 -0.21 -0.44; Mo 1.42 0.10 2.73; Mo -1.10 -1.33 2.55; Mo -0.06 3.12 -0.65; C -0.55 0.75 3.10; Mo 1.26 -2.20 -2.11; Mo -0.09 -3.25 0.53; C -1.67 -0.57 -2.79; C -0.56 -2.92 -1.50"}, "moving_most_across_the_top": "the guest", "at_the_end": {"neighbours": {"C": {"count": 3, "shortest_Å": 2.02, "mean_Å": 2.06}, "Mo": {"count": 12, "shortest_Å": 2.76, "mean_Å": 3.08}}, "charge_e": 1.18, "volume_Å³": 11.2, "moment_μB": 0.0}, "jump_Å": 2.92, "neighbours_left_behind": 6, "other_atoms_that_moved_over_1_Å": [], "band": [[0.0, 0.0], [0.1, 0.08], [0.6, 0.51], [1.2, 0.77], [1.6, 0.73], [2.1, 0.01], [2.7, -0.86], [2.9, -1.07], [2.9, -1.16]], "other_bands'_tops_eV": ["0.77"], "moved_with_spin": true, "rise_in_the_cell's_pressure_from_start_to_top_GPa": -0.66, "estimated_change_at_a_relaxed_volume_eV": {"barrier": -0.02}}}, {"hop": 4, "cell": 3, "between_sites_of": "Mo", "barrier_eV": {"r²SCAN": 0.61, "PBEsol": 0.52, "RPBE": 0.46}, "end_over_start_eV": {"r²SCAN": 0.22, "PBEsol": 0.05, "RPBE": 0.16}, "substitution_energy_eV": {"r²SCAN": -0.82, "PBEsol": -0.7, "RPBE": -0.71}, "binding_to_the_vacancy_eV": {"r²SCAN": -0.15, "PBEsol": -0.14, "RPBE": -0.13}, "activation_over_the_host's_own_atom_eV": {"r²SCAN": 0.01, "PBEsol": -0.05, "RPBE": -0.02}, "barrier_of_the_host's_own_atom_eV": {"r²SCAN": 0.75, "PBEsol": 0.71, "RPBE": 0.61}, "vacancy's_formation_energy_with_no_guest_eV": {"r²SCAN": 1.33, "PBEsol": 1.71, "RPBE": 1.27}, "log10_of_the_hop's_rate_per_s": {"100 °C": {"r²SCAN": 4.7, "PBEsol": 5.8, "RPBE": 6.7, "spread": 2.0}, "400 °C": {"r²SCAN": 8.6, "PBEsol": 9.2, "RPBE": 9.7, "spread": 1.1}}, "in_r²SCAN": {"with_no_vacancy": {"distance_from_the_site_Å": 0.0, "neighbours": {"C": {"count": 3, "shortest_Å": 2.13, "mean_Å": 2.29}, "Mo": {"count": 11, "shortest_Å": 2.51, "mean_Å": 2.88}}, "charge_e": 0.94, "volume_Å³": 10.0, "moment_μB": 0.0}, "at_the_start": {"neighbours": {"C": {"count": 3, "shortest_Å": 2.07, "mean_Å": 2.28}, "Mo": {"count": 10, "shortest_Å": 2.53, "mean_Å": 2.93}}, "charge_e": 1.01, "volume_Å³": 10.6, "moment_μB": 0.0, "atoms_near": "C 0.97 1.83 0.05; C -0.96 0.22 1.95; Mo 1.24 -2.15 0.49; C 1.84 -1.17 -1.37; Mo -0.70 2.04 -1.46; Mo -2.57 0.14 0.52; Mo 2.66 0.36 -0.37; Mo -1.58 -0.37 -2.48; Mo -1.08 -1.80 2.13; Mo -1.73 -2.50 -0.66; Mo -0.93 2.29 1.97; Mo 1.37 0.22 -2.96; Mo 0.50 -2.39 -2.24"}, "at_the_top": {"neighbours": {"C": {"count": 2, "shortest_Å": 1.93, "mean_Å": 1.97}, "Mo": {"count": 8, "shortest_Å": 2.52, "mean_Å": 2.88}}, "charge_e": 1.03, "volume_Å³": 11.5, "moment_μB": 0.0, "atoms_near": "C -1.48 0.03 1.24; C 0.73 1.64 -0.89; Mo 0.72 -2.34 -0.58; Mo 2.28 0.05 -1.31; Mo -1.42 -2.06 1.24; Mo -1.34 2.14 1.21; Mo -2.83 -0.07 -0.38; Mo -0.95 1.70 -2.30; Mo 2.12 2.21 0.59; C 1.62 -1.52 -2.40; Mo -0.51 0.24 3.22; C 0.25 -3.32 1.24; Mo 1.03 -2.06 2.75; Mo 3.18 -1.45 0.81"}, "moving_most_across_the_top": "the guest", "at_the_end": {"neighbours": {"C": {"count": 4, "shortest_Å": 2.27, "mean_Å": 2.36}, "Mo": {"count": 10, "shortest_Å": 2.57, "mean_Å": 2.89}}, "charge_e": 0.99, "volume_Å³": 10.5, "moment_μB": 0.0}, "jump_Å": 2.52, "neighbours_left_behind": 7, "other_atoms_that_moved_over_1_Å": [], "band": [[0.0, 0.0], [0.5, 0.35], [1.0, 0.64], [1.5, 0.54], [1.9, 0.31], [2.2, 0.2], [2.5, 0.16]], "moved_with_spin": true, "rise_in_the_cell's_pressure_from_start_to_top_GPa": 0.62, "estimated_change_at_a_relaxed_volume_eV": {"barrier": 0.02}}}], "run_times": ["r²SCAN relaxations and elastic bands in our DFT code, for a hop into a vacancy, 4 runs (107 atoms): 26 to 34 s each on one H200.", "searches for lower electronic states, and single points in r²SCAN, PBEsol and RPBE, in our DFT code, 5 runs (107 to 108 atoms): 27 to 96 s each on one H200.", "a search for paths on the learned potential PET-MAD-S 1.6, 4 runs (107 atoms): 514 to 684 s each on 4 vCPUs (AMD EPYC).", "r²SCAN relaxations and elastic bands in our DFT code, for a hop into a vacancy, 4 runs (107 atoms): 58 to 145 s each on one H100.", "searches for lower electronic states, and single points in r²SCAN, PBEsol and RPBE, in our DFT code, 10 runs (107 to 108 atoms): 29 to 92 s each on one H100.", "r²SCAN relaxations in our DFT code, of a guest on the host's site, 4 runs (108 atoms): 203 to 239 s each on 8 vCPUs (AMD EPYC 9755).", "r²SCAN relaxation of an element's crystal in our DFT code, 2 runs (1 atoms): 9 to 10 s each on 8 vCPUs (AMD EPYC).", "PBEsol relaxation of an element's crystal in our DFT code, 2 runs (1 atoms): 7 to 8 s each on 8 vCPUs (AMD EPYC).", "RPBE relaxation of an element's crystal in our DFT code, 2 runs (1 atoms): 6 to 8 s each on 8 vCPUs (AMD EPYC)."]}